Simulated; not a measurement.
{"property": "core-level binding energies and their shifts (XPS)", "surface": "Si(100)-(2×1), with one NH₂ and one H on each dimer, and every NH₂ on the same side of the row", "species": "BF3 (boron trifluoride), adsorbed whole. Its B is bonded to 1 N of the surface.", "structure_from": "r²SCAN+rVV10 in our DFT code relaxed it, after a search with a learned potential. It's the lowest structure found in which the adsorbate stays whole, and its reactions, which may lead lower, weren't searched for. In that functional it lies at -1.45 eV from the clean slab and the free adsorbate.", "series": ["Core levels after adsorption of the compounds MF3 on Si(100)-(2×1), with one NH₂ and one H on each dimer, and every NH₂ on the same side of the row, changing the central atom M", "Core levels after adsorption of BF3 on Si(100), changing how the surface is ended"], "slab": "The slab was cut from the bulk crystal, with 7 atomic layers and an H-capped back. The lowest 2 layers and their H are held. The top's arrangement is the lowest in DFT of several that annealing with the learned potential PET-MAD-S proposed. Here its cell has 56 Si, 28 H, 4 N, B and 3 F in all, on 1.18 nm², which makes 0.85 of the added species per nm².", "definition": "A binding energy is the energy that takes one electron out of that atom's core shell, with the other electrons relaxed and the nuclei held, as in the main line of an X-ray photoelectron spectrum (XPS). It counts from the clean face's vacuum level, with the substrate's own lines held where they are on the clean face, as spectra are aligned in practice. A measured spectrum counts from the sample's Fermi level, and so lies several eV lower, so it's the distances between the lines here, the substrate's included, that compare with one. A shift is this line less the other, so that a positive one is a higher binding energy. Its initial-state part is the change in the depth of the shell's Kohn–Sham level without a hole, and its final-state part is the rest, which is negative where the hole is better screened. Satellites, multiplets and vibrations are left out.", "method": "Plane-wave PAW DFT in VASP 6.6.1, in r²SCAN, HSE06 and PBEsol, all on that one structure, with a cutoff of 450 eV, real-space projectors, Gaussian smearing of 0.05 eV, a shifted 2×2 mesh, and the Coulomb kernel cut off across the vacuum. The PAW files are Si_GW, H, N_GW, B and F. Each energy is the difference of two self-consistent total energies, with and without the hole (ΔSCF). The hole is spherical and has no spin, and the rest of the core is frozen. The runs have no spin. The electron leaves the slab. Our own classical correction turns the thin slab, with a hole in every cell, into a thick solid with one hole. It treats the hole as a charge in a layered dielectric (after Komsa and Pasquarello, Phys. Rev. Lett. 110, 095505, 2013), whose permittivity is the slab's own answer to a field in r²SCAN. With a hole the bands' fillings are held, with few or no empty bands, so VASP's warnings of too few bands and of their order are expected. The energy is minimised until a step gains under 3 meV, or for at most 16 steps (twice, if those still gain over 30), in PBEsol from the ground state's orbitals, and then in each other functional from the last one's. That aims at the state which grows out of the ground state, though where the hole pulls an empty level down, electrons can drift into it. HSE06 took one point of that mesh, plus r²SCAN's change from there to the whole mesh. Charges are Bader's, from critic2, and count the hole's own. They're only a rough guide to a shift, since a hole makes its atom's basin swell, and the border between two atoms of one element moves easily. So a species' gain of Bader electrons overstates what the hole draws from the slab, most of all where its atom is bonded to the surface. A bond here is a distance within about 0.4 Å of the sum of two covalent radii.", "scale": "The calculation gives only differences, so each functional is made to match one measured line of each element, which no shift depends on: B 1s at 199.98 eV in BCl3 gas (as given by Beach, 1985); F 1s at 694.31 eV in HF gas (as given by Beach, 1985); N 1s at 405.52 eV in NH3 gas (as given by Jana and Herbert, 2023); Si 2p3/2 at 107.1 eV in SiH4 gas (our estimate from the 107.3 eV that Ozaki et al., 2016 give for Si 2p, which we take for the doublet's centre).", "known_errors": "Our lab check was on bare and ended faces of Si, Ge, diamond and SiC, small organic molecules on Si and Ge, and bare III–V faces. r²SCAN missed 31 measured shifts between two lines of one element in one sample by 0.12 eV on average, or 25% of their mean size (HSE06 by 0.12 eV and PBEsol by 0.14 eV), and by 0.6 at most, and had the right sign in 24 of the 25 of 0.2 eV or more. It missed 6 distances between lines of unlike elements by 0.17 eV on average, or 0.06% (HSE06 by 0.16 eV and PBEsol by 0.24 eV), and by 0.3 at most. In a change of those from one species or surface to another it missed by 0.23 eV, or 25% of the changes' mean size. That met our own marks. It had no case like this one, with such a species on this sort of substrate, so these values' errors may be larger. On the molecules by which we chose the PAW files, r²SCAN's shifts differed on average from those of all-electron PySCF, whose whole core relaxes, by 0.10 eV for B (3%; 5 molecules; 0.12 eV in the final-state part alone), 0.03 eV for F (3%; 8 molecules; 0.01 eV in the final-state part alone), 0.04 eV for N (1%; 8 molecules; 0.02 eV in the final-state part alone) and 0.18 eV for Si (7%; 6 molecules; 0.11 eV in the final-state part alone). In tests on a few insulators and semiconductors, a line moved by 0.03 eV on average and 0.16 at most with the holes twice as far apart, at the same coverage (21 holes, in PBEsol); by 0.03 eV on average and 0.10 at most with a thicker slab (9 holes, in PBEsol); by 0.01 eV on average and 0.08 at most with a finer k-mesh (15 holes, in PBEsol); by 0.03 eV on average and 0.13 at most with a cutoff of 600 eV and exact projectors (9 holes, in r²SCAN). No shift of a surface species from a free molecule was checked against measurements, and such a one also has the error of the face's vacuum level. The lines are for this coverage, and include the field of the species in the other cells. In three PBEsol tests outside metals, a quarter of the coverage moved a line by 0.14 to 0.37 eV, or 14 to 27% of the species' change to the vacuum level. A line also depends on its structure: bonds 0.02 Å shorter moved one molecule's Hf 4f by 0.22 eV.", "substrate": {"about": "Its own lines are of a hole on one atom near the clean slab's middle, which is only 6 Å under its outermost atoms, moved by their initial-state shifts to the mean of that element's atoms there.", "binding_energy_eV": {"Si 2p3/2": {"r²SCAN": 103.25, "HSE06": 103.36, "PBEsol": 103.39}}, "standard_deviation_of_those_atoms'_levels_in_r²SCAN_eV": {"Si": 0.16}, "electronic_permittivity_in_the_slab's_middle_in_r²SCAN": 11.3, "change_of_the_vacuum_level_from_the_clean_face's_in_r²SCAN_eV": 0.25}, "lines": [{"line": "B 1s", "atom": "B1", "which_is": "B in BF3, bonded to 3 F, and to N of the surface", "atoms_like_it_with_itself": 1, "bond_lengths_ang": {"F": [1.37, 1.39, 1.39], "surface N": [1.61]}, "height_over_the_clean_face's_outermost_heavy_atom_ang": 0.2, "binding_energy_eV": {"r²SCAN": 198.1, "HSE06": 197.98, "PBEsol": 197.97}, "shifts": [{"from": "free BF3's B bonded to 3 F", "eV": {"r²SCAN": -4.81, "HSE06": -4.88, "PBEsol": -4.78}, "initial-state_part_in_r²SCAN_eV": -1.86, "final-state_part_in_r²SCAN_eV": -2.95}], "in_r²SCAN": {"bader_charge_without_and_with_the_hole_e": [2.43, 2.15], "species'_gain_of_bader_electrons_with_the_hole": 0.58, "correction_for_the_hole's_images_already_included_eV": 2.75}}, {"line": "F 1s", "atom": "F2", "which_is": "F in BF3, bonded to B", "atoms_like_it_with_itself": 3, "bond_lengths_ang": {"B": [1.39]}, "height_over_the_clean_face's_outermost_heavy_atom_ang": -0.4, "binding_energy_eV": {"r²SCAN": 690.08, "HSE06": 690.02, "PBEsol": 690.01}, "shifts": [{"from": "free BF3's F bonded to B", "eV": {"r²SCAN": -4.73, "HSE06": -4.79, "PBEsol": -4.78}, "initial-state_part_in_r²SCAN_eV": -2.2, "final-state_part_in_r²SCAN_eV": -2.53}], "in_r²SCAN": {"bader_charge_without_and_with_the_hole_e": [-0.86, -0.04], "species'_gain_of_bader_electrons_with_the_hole": 0.13, "range_of_the_like_atoms'_initial-state_shifts_from_this_one_eV": [-0.27, 0.0], "correction_for_the_hole's_images_already_included_eV": 2.66}}, {"line": "N 1s", "atom": "N3", "which_is": "surface N bonded to 2 H and Si, and to B of the species", "atoms_like_it_with_itself": 1, "bond_lengths_ang": {"H": [1.02, 1.02], "Si": [1.85], "species B": [1.61]}, "height_over_the_clean_face's_outermost_heavy_atom_ang": 0.0, "binding_energy_eV": {"r²SCAN": 404.36, "HSE06": 404.45, "PBEsol": 404.28}, "in_r²SCAN": {"bader_charge_without_and_with_the_hole_e": [-1.69, -1.47], "correction_for_the_hole's_images_already_included_eV": 2.64}}], "agreement_of_the_functionals": {"shifts_whose_sign_they_agree_on": 2, "shifts_whose_sign_they_disagree_on": 0, "their_mean_span": "0.08 eV, or 2% of the shifts' mean size"}, "clean_face's_top_atoms'_binding_energies_in_r²SCAN_eV": ["N bonded to 2 H and Si, 0.0 Å deep: 402.50"], "structure": {"about": "In Å, with z along the outward normal. The atoms with lines are numbered, and the rest of the species and the slab's nearest atoms follow.", "cell_ang": [[10.872, 0.0, 0.0], [0.0, 10.872, 0.0], [0.0, 0.0, 23.0]], "atoms": ["B1 0.00 0.00 0.00", "F2 -1.15 -0.51 -0.60", "N3 1.15 -1.11 -0.22", "F 0.46 1.15 -0.64", "F -0.15 0.19 1.35", "H 0.88 -1.95 0.28", "H 2.01 -0.75 0.20", "Si 1.50 -1.53 -1.99", "H -1.82 -2.63 -0.12", "H 2.60 1.77 -0.11", "H -2.04 2.00 -0.43", "N 3.50 1.33 -0.21", "N -1.48 -3.58 -0.22", "Si -2.32 2.29 -1.86", "Si -0.35 -2.41 -3.12", "Si 2.38 0.31 -3.14", "Si -0.51 3.18 -3.07", "Si -3.21 0.48 -3.07", "Si 3.19 -3.23 -1.95", "H 3.51 -3.54 -0.52", "H 0.83 4.61 -0.48", "H -4.65 -0.87 -0.48"]}, "run_times": ["the ground state of a slab in VASP, in PBEsol and then r²SCAN, with its answer to a field (92 atoms): 451 s on 16 vCPUs (AMD EPYC).", "the ground state of a slab in VASP, in PBEsol and then r²SCAN and then HSE06 (92 atoms): 452 s on 16 vCPUs (Intel Xeon).", "a core hole of a slab in VASP, in PBEsol and then r²SCAN, 3 runs (92 atoms): 208 to 429 s each on 16 vCPUs (AMD EPYC, Intel Xeon).", "a core hole of a slab in VASP, in PBEsol and then r²SCAN and then HSE06, 3 runs (92 atoms): 288 to 420 s each on 16 vCPUs (AMD EPYC, Intel Xeon)."]}